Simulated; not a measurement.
{"material": "amorphous Ga₀.₆Si₀.₄O₁.₄₆N₀.₁₆ on GaN", "family": "amorphous insulators on GaN and silicon carbide", "design": {"channel": "GaN", "host": "Ga", "guest": "Si", "share": 0.4, "nitrogen": 0.1}, "what": "one cell of amorphous Ga₀.₆Si₀.₄O₁.₄₆N₀.₁₆", "formula": "Ga27N7O66Si18", "method": "Quenched from the melt with the learned potential PET-MAD, which also gave the vibrations, and relaxed with its cell in r²SCAN (our DFT code). The gap with vibrations is from one snapshot, so its difference from the gap at rest is noisy. A gap is at Γ. It passes over one filled level for every 20 anions, and up to as many empty ones that are spread over fewer than ten atoms. The optical permittivity is from r²SCAN in VASP.", "check_against_measurements": {"summary": "Barriers for holes were compared with 18 photoemission values from three groups, mostly of simple oxides on GaN. A change of insulator within one group's values was 0.63 eV off, against 1.03 eV for predicting no change, but among the metal oxides alone it was hardly better than predicting no change. Barriers for electrons failed the same check (1.6 eV off, no better than no change), and oxynitrides, the interface's own dipole and the other properties are unchecked.", "properties": {"barrier for holes": {"bar": "missed, with an error in a change of 0.63 eV, where 0.5 was allowed and predicting no change gives 1.03", "least_change_taken_as_resolved": "0.65 eV"}}, "failed": {"barrier for electrons": "an error in a change of 1.63 eV, against a bar of 0.50 and 1.60 for predicting no change"}}, "known_limit": "Against 12 measured cases on GaN and SiC, ten of this method's conduction edges were within about 0.8 eV, as often high as low. MgO's was about 3 eV too low, and that of an oxide of Al and Ti 1.5 eV too high. So a change in the barrier for electrons between insulators was no better than predicting none.", "caveats": ["By our own rule, a cell is partly crystallised if its cations' strongest Bragg peak is over half a perfect crystal's. Glassy ones have 0.15 to 0.4 of it, and some lie between.", "The hybrid's gaps of these glasses can miss those of real films by about 2 eV either way. Silica's is 9.9 eV against a measured 8.9 (Afanas'ev and Stesmans, 2000), and MgO's barriers on GaN are 2.3 eV for holes and 0.1 for electrons, against a measured 1.2 and 2.8 (Supardan and colleagues, 2019)."], "quench_ps": 15.0, "partly_crystallised": false, "density_g_cm3": 3.572, "optical_permittivity_zz": 2.764, "gap_ev": {"r2scan": 3.174, "hse06": 4.212, "dielectric_dependent_pbe0": 6.015, "dielectric_dependent_pbe0_with_vibrations": 5.791}, "cations": {"Ga": {"anions_around": 4.074, "median_bond_angstrom": 1.869}, "Si": {"anions_around": 4.0, "median_bond_angstrom": 1.629}}, "largest_force_left_ev_angstrom": 0.045, "structure_from_learned_potential": {"lattice_angstrom": [[11.862, 0.0, 0.0], [0.0, 11.862, 0.0], [0.0, 0.0, 11.862]], "sites_fractional": [["O", 0.352, 0.5867, 0.4618], ["Ga", 0.4413, 0.6308, 0.5714], ["O", 0.9111, 0.2945, 0.3035], ["O", 0.6177, 0.582, 0.338], ["Ga", 0.669, 0.6623, 0.6292], ["O", 0.8347, 0.9588, 0.7219], ["Ga", 0.6944, 0.139, 0.0349], ["O", 0.751, 0.8164, 0.1754], ["O", 0.3612, 0.9342, 0.2247], ["Ga", 0.0029, 0.5855, 0.9713], ["O", 0.073, 0.4421, 0.9591], ["O", 0.8016, 0.0578, 0.9573], ["N", 0.6166, 0.2751, 0.6413], ["O", 0.0799, 0.9162, 0.9331], ["O", 0.5591, 0.8629, 0.3057], ["O", 0.0331, 0.1035, 0.3435], ["O", 0.5605, 0.7307, 0.5324], ["O", 0.705, 0.4746, 0.0212], ["Ga", 0.2308, 0.4227, 0.921], ["Ga", 0.63, 0.9045, 0.165], ["O", 0.3715, 0.6975, 0.6933], ["O", 0.8287, 0.1772, 0.13], ["O", 0.7189, 0.7317, 0.7564], ["O", 0.3113, 0.7373, 0.2982], ["O", 0.2111, 0.0526, 0.8028], ["Ga", 0.645, 0.4336, 0.3378], ["Si", 0.3794, 0.453, 0.148], ["O", 0.8438, 0.3624, 0.8849], ["Ga", 0.3644, 0.0158, 0.5548], ["Ga", 0.1603, 0.1911, 0.0371], ["O", 0.2066, 0.0742, 0.1204], ["Si", 0.2849, 0.6118, 0.349], ["O", 0.4689, 0.8266, 0.848], ["Ga", 0.1477, 0.1589, 0.4376], ["Si", 0.2541, 0.8423, 0.2398], ["O", 0.9862, 0.7228, 0.0726], ["O", 0.9378, 0.8458, 0.5537], ["Ga", 0.0329, 0.3967, 0.236], ["O", 0.2589, 0.2617, 0.9338], ["Si", 0.7738, 0.4774, 0.9016], ["O", 0.2026, 0.0741, 0.5557], ["O", 0.5147, 0.4459, 0.1276], ["O", 0.5327, 0.875, 0.0518], ["Si", 0.83, 0.7173, 0.8338], ["O", 0.6794, 0.4901, 0.8065], ["Si", 0.153, 0.924, 0.82], ["O", 0.6388, 0.0658, 0.1607], ["Ga", 0.1149, 0.7915, 0.0165], ["N", 0.4598, 0.1333, 0.5409], ["Ga", 0.7118, 0.2482, 0.5204], ["Ga", 0.6187, 0.4202, 0.6914], ["O", 0.2539, 0.5071, 0.7954], ["O", 0.7888, 0.5754, 0.5911], ["O", 0.6124, 0.9977, 0.8758], ["N", 0.2401, 0.8143, 0.8054], ["Si", 0.0169, 0.6074, 0.3535], ["Ga", 0.2342, 0.654, 0.8096], ["O", 0.1346, 0.6608, 0.9344], ["O", 0.8109, 0.8219, 0.9296], ["O", 0.9997, 0.5467, 0.233], ["O", 0.9114, 0.3923, 0.6141], ["O", 0.9215, 0.3765, 0.1119], ["Ga", 0.934, 0.0828, 0.0373], ["Si", 0.8351, 0.3014, 0.188], ["O", 0.1442, 0.8896, 0.299], ["N", 0.0248, 0.1802, 0.9636], ["O", 0.8905, 0.9415, 0.3612], ["Si", 0.5062, 0.9309, 0.9302], ["O", 0.3382, 0.5353, 0.2483], ["O", 0.3859, 0.9347, 0.678], ["Ga", 0.319, 0.9873, 0.0765], ["Ga", 0.9678, 0.3241, 0.9611], ["Ga", 0.1198, 0.0992, 0.6846], ["N", 0.4003, 0.0274, 0.9529], ["O", 0.4895, 0.0825, 0.3181], ["O", 0.4219, 0.221, 0.7609], ["O", 0.3134, 0.4809, 0.0352], ["O", 0.2373, 0.8339, 0.1011], ["O", 0.7532, 0.3983, 0.4587], ["Ga", 0.6131, 0.171, 0.2834], ["Si", 0.3737, 0.824, 0.7497], ["O", 0.6134, 0.2665, 0.0147], ["Ga", 0.0152, 0.9625, 0.2715], ["Si", 0.9702, 0.2709, 0.5952], ["O", 0.0644, 0.27, 0.499], ["O", 0.3505, 0.3267, 0.1985], ["O", 0.1359, 0.2823, 0.1651], ["Si", 0.8516, 0.4792, 0.524], ["O", 0.3796, 0.9192, 0.4372], ["N", 0.862, 0.594, 0.8991], ["O", 0.9411, 0.7634, 0.7623], ["O", 0.7563, 0.7772, 0.4452], ["O", 0.1509, 0.6179, 0.3775], ["O", 0.2729, 0.209, 0.3575], ["O", 0.1609, 0.3969, 0.3286], ["Ga", 0.419, 0.2457, 0.4353], ["Ga", 0.7556, 0.9528, 0.8516], ["Ga", 0.8904, 0.155, 0.3873], ["Si", 0.2329, 0.3047, 0.2618], ["O", 0.9542, 0.9553, 0.1259], ["O", 0.4078, 0.3405, 0.5631], ["O", 0.0218, 0.2109, 0.7059], ["O", 0.9606, 0.7323, 0.3611], ["N", 0.7003, 0.3454, 0.2099], ["O", 0.0591, 0.9448, 0.7123], ["O", 0.8658, 0.1923, 0.5416], ["Ga", 0.8672, 0.8212, 0.0829], ["Ga", 0.6241, 0.727, 0.3868], ["O", 0.9496, 0.5264, 0.4432], ["O", 0.5466, 0.3012, 0.3589], ["Ga", 0.3448, 0.145, 0.8645], ["Si", 0.4537, 0.9533, 0.3312], ["Si", 0.9356, 0.8768, 0.6847], ["Si", 0.4715, 0.2393, 0.6357], ["Si", 0.6288, 0.3831, 0.0863], ["Si", 0.8814, 0.8222, 0.4294], ["O", 0.556, 0.5459, 0.6339], ["O", 0.7304, 0.1569, 0.3886]]}, "structure_after_r2scan": {"lattice_angstrom": [[11.826, 0.17, -0.02], [0.17, 11.449, -0.118], [-0.02, -0.118, 12.164]], "sites_fractional": [["O", 0.3561, 0.583, 0.4598], ["Ga", 0.4475, 0.6241, 0.5666], ["O", 0.9084, 0.2919, 0.3047], ["O", 0.6181, 0.5923, 0.3385], ["Ga", 0.6671, 0.6685, 0.6328], ["O", 0.8322, 0.9666, 0.7251], ["Ga", 0.6918, 0.1391, 0.0398], ["O", 0.7546, 0.8167, 0.1709], ["O", 0.3611, 0.9344, 0.2207], ["Ga", 0.0009, 0.5855, 0.9636], ["O", 0.0702, 0.438, 0.9595], ["O", 0.8009, 0.0605, 0.959], ["N", 0.622, 0.266, 0.6423], ["O", 0.0845, 0.9166, 0.9309], ["O", 0.5574, 0.8654, 0.3014], ["O", 0.046, 0.1115, 0.3432], ["O", 0.56, 0.7359, 0.5346], ["O", 0.6991, 0.4855, 0.0262], ["Ga", 0.2291, 0.4193, 0.926], ["Ga", 0.626, 0.9001, 0.1625], ["O", 0.378, 0.6847, 0.6906], ["O", 0.827, 0.1726, 0.1335], ["O", 0.7131, 0.7377, 0.7605], ["O", 0.3193, 0.7328, 0.2967], ["O", 0.2113, 0.0532, 0.798], ["Ga", 0.6439, 0.4388, 0.3425], ["Si", 0.373, 0.4481, 0.1496], ["O", 0.8336, 0.3552, 0.8956], ["Ga", 0.3655, 0.0096, 0.5538], ["Ga", 0.1601, 0.1878, 0.0373], ["O", 0.2005, 0.0639, 0.1178], ["Si", 0.2844, 0.6105, 0.3526], ["O", 0.4735, 0.8177, 0.844], ["Ga", 0.1536, 0.1685, 0.4417], ["Si", 0.2592, 0.836, 0.233], ["O", 0.9902, 0.7179, 0.0682], ["O", 0.9337, 0.8641, 0.5526], ["Ga", 0.0302, 0.3931, 0.241], ["O", 0.2596, 0.2563, 0.9373], ["Si", 0.7657, 0.4784, 0.9076], ["O", 0.2053, 0.0737, 0.5557], ["O", 0.5082, 0.4537, 0.1315], ["O", 0.5321, 0.8665, 0.0491], ["Si", 0.8286, 0.7181, 0.8299], ["O", 0.6701, 0.4899, 0.8143], ["Si", 0.1541, 0.9231, 0.8186], ["O", 0.6323, 0.0668, 0.1602], ["Ga", 0.1179, 0.7894, 0.0144], ["N", 0.4661, 0.1243, 0.5405], ["Ga", 0.7125, 0.2481, 0.5176], ["Ga", 0.6216, 0.414, 0.698], ["O", 0.2598, 0.4944, 0.8006], ["O", 0.7962, 0.6014, 0.5801], ["O", 0.61, 0.9965, 0.8825], ["N", 0.245, 0.8099, 0.8009], ["Si", 0.0168, 0.6117, 0.3595], ["Ga", 0.237, 0.6468, 0.8072], ["O", 0.1312, 0.6595, 0.9225], ["O", 0.8176, 0.8252, 0.9269], ["O", 0.9995, 0.5497, 0.2413], ["O", 0.9033, 0.3987, 0.6162], ["O", 0.9185, 0.3765, 0.1173], ["Ga", 0.9344, 0.0808, 0.0369], ["Si", 0.8334, 0.3013, 0.1916], ["O", 0.1443, 0.8773, 0.2892], ["N", 0.0252, 0.1761, 0.9648], ["O", 0.8982, 0.9634, 0.3606], ["Si", 0.5064, 0.9229, 0.9299], ["O", 0.3259, 0.5231, 0.2538], ["O", 0.3907, 0.9265, 0.6735], ["Ga", 0.3197, 0.98, 0.0721], ["Ga", 0.9622, 0.3229, 0.9676], ["Ga", 0.1205, 0.0985, 0.6804], ["N", 0.3959, 0.0205, 0.9505], ["O", 0.4856, 0.0918, 0.3178], ["O", 0.4251, 0.2132, 0.7584], ["O", 0.3041, 0.4815, 0.042], ["O", 0.2444, 0.821, 0.0973], ["O", 0.7511, 0.406, 0.4621], ["Ga", 0.6129, 0.1763, 0.2824], ["Si", 0.3787, 0.8159, 0.7468], ["O", 0.6112, 0.2723, 0.0184], ["Ga", 0.0253, 0.9709, 0.265], ["Si", 0.9681, 0.2733, 0.5957], ["O", 0.0713, 0.2801, 0.5125], ["O", 0.3507, 0.3153, 0.1938], ["O", 0.1377, 0.2819, 0.1649], ["Si", 0.8514, 0.4882, 0.5232], ["O", 0.3752, 0.9219, 0.4281], ["N", 0.8584, 0.5917, 0.8949], ["O", 0.9355, 0.7593, 0.7524], ["O", 0.7501, 0.8119, 0.4377], ["O", 0.1511, 0.6245, 0.3836], ["O", 0.2798, 0.2054, 0.3595], ["O", 0.1574, 0.3874, 0.334], ["Ga", 0.4246, 0.2409, 0.4381], ["Ga", 0.7547, 0.9582, 0.851], ["Ga", 0.8905, 0.1416, 0.3849], ["Si", 0.2352, 0.298, 0.262], ["O", 0.9585, 0.9527, 0.126], ["O", 0.4108, 0.339, 0.5673], ["O", 0.0131, 0.2081, 0.7049], ["O", 0.9563, 0.7414, 0.3671], ["N", 0.6966, 0.3494, 0.212], ["O", 0.0586, 0.9419, 0.7139], ["O", 0.8704, 0.192, 0.5338], ["Ga", 0.8683, 0.8195, 0.0789], ["Ga", 0.6241, 0.7393, 0.3928], ["O", 0.9538, 0.5267, 0.4461], ["O", 0.5461, 0.3087, 0.3643], ["Ga", 0.3455, 0.1404, 0.8598], ["Si", 0.4496, 0.9586, 0.3272], ["Si", 0.9331, 0.8807, 0.6838], ["Si", 0.4756, 0.2329, 0.6362], ["Si", 0.6258, 0.3917, 0.0911], ["Si", 0.8793, 0.8413, 0.4299], ["O", 0.5681, 0.5409, 0.6268], ["O", 0.7289, 0.1572, 0.386]]}, "run_times": ["r²SCAN and HSE06 on the channel's crystal in our DFT code (4 atoms): 11 s on 16 vCPUs (Intel Xeon).", "melt, quench and vibrations of the glass with PET-MAD, 6 runs (118 atoms): 1,770 to 1,941 s each on 4 vCPUs (Intel Xeon).", "r²SCAN relaxation of the glass in our DFT code, 6 runs (118 atoms): 139 to 835 s each on 16 vCPUs (AMD EPYC).", "levels of the glass in our DFT code, once with HSE06 and twice with dielectric-dependent PBE0, 6 runs (118 atoms): 294 to 612 s each on 16 vCPUs (AMD EPYC).", "melt and quench of the insulator on the channel with PET-MAD, 10 runs (307 atoms): 700 to 2,262 s each on 16 vCPUs (AMD EPYC, Intel Xeon).", "r²SCAN relaxation of the stack in our DFT code, 10 runs (397 atoms): 352 to 1,038 s each on 16 vCPUs (AMD EPYC)."]}